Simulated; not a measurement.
{"formula": "Y4AsS3", "space_group": "I4/mmm", "property": "optical response and colour of a metal", "method": {"name": "r²SCAN", "program": "dft", "known_error": "In our tests on 21 metals, its reflectance near 633 nm missed the measured one by 4 percentage points in the median, but by 19 to 28 in copper, TiN and AuAl₂, and in an earlier test by 38 in VN."}, "notes": ["The spectrum is that of independent particles, without local fields or spin–orbit coupling. The free electrons' damping isn't calculated, but taken as 0.1 eV. The transitions between bands are smeared by 0.1 eV, and their lifetimes, which would smooth peaks and dips, are left out.", "A reflectance is a flat surface's at normal incidence, and the colour is that of its mirror reflection in daylight. They and ε are means over polarisations. The film is free-standing and has that mean ε, and the sunlight is AM1.5G. The sphere is far smaller than the wavelength, and a value for a range is a mean over photon energy. The dip is the lowest clear local minimum from 390 to 750 nm, and its place is only rough.", "The lowest plasmon is taken as the first energy at which ε₁ rises through zero with an ε₂ under 2, or under 5 if that zero is sharp. The strongest peak of energy loss can lie far higher."], "structure": {"cell": {"a": 5.608, "c": 11.207}, "sites": [["Y", "4c", 0, 0.5, 0], ["Y", "4e", 0, 0, 0.2508], ["As", "2a", 0, 0, 0], ["S", "2b", 0, 0, 0.5], ["S", "4d", 0, 0.5, 0.25]], "relaxed_in": "r²SCAN", "starting_structure": "a calculated one, made by putting other elements into a structure from the Materials Project or the Crystallography Open Database and relaxing it with the learned potential PET-OMat"}, "values": {"unscreened_plasma_energy_of_free_electrons_eV": 5.71, "least_unscreened_plasma_energy_over_polarisations_eV": 5.37, "polarisation_of_plasmon_and_onset": "none, as they are those of the mean ε", "lowest_plasmon_eV": 2.31, "interband_onset_eV": null, "width_of_clear_window_above_plasmon_eV": 0.14, "reflectance_percent": {"450 nm": 11, "550 nm": 29, "633 nm": 73, "650 nm": 76}, "permittivity_at_633_nm": {"ε1": -3.2, "ε2": 1.3}, "dip_in_reflectance": {"wavelength_nm": 500, "reflectance_percent": 6}, "interband_ε2": {"0.5 eV": 14, "0.75 eV": 3.4, "1 eV": 1.5, "1.25 eV": 0.97, "1.5 eV": 0.92, "2 eV": 0.85, "3 eV": 2.3, "5 eV": 5.1}, "plasmonic_quality_−ε1/ε2_at_633_nm": 2.5, "colour_CIELAB": {"L*": 66, "a*": 37, "b*": 47, "C*": 60}, "sunlight_absorbed_by_an_opaque_piece_percent": 34, "daylight_through_a_10_nm_film_percent": 87, "width_of_hyperbolic_range_eV": 0.0, "absorption_of_a_small_sphere_in_water_um2_per_um3": {"400 to 700 nm": 40, "700 to 1350 nm": 7.0}, "mean_interband_ε2_from_800_to_2500_nm": 2.8}, "ground_state": {"method": "r²SCAN", "program": "dft", "energy_above_hull_meV_per_atom": 0, "magnetic_order": "none"}, "notes_on_the_results": {"notes": ["The free electrons' plasma energy is 5.71 eV (5.9 across c and 5.4 along c). With the transitions between bands, the lowest plasmon lies at 2.31 eV, where the mean ε₁ rises through zero and ε₂, with the free electrons' part, is 1.1. By axis, the lowest plasmons are: 2.31 eV across c and 2.32 eV along c.", "Up to 8 eV, the mean ε₂ of the transitions between bands has a local peak of 8.0 at 6.6 eV. It is already over 1 at 0.3 eV, the lowest energy that is looked at, so no onset is given. But it falls under 1 higher up. Counting only energies below 5 eV, it stays there longest from 1.21 eV, and that stretch ends at 2.45 eV. It stays under 1 from the plasmon up to 2.45 eV, which is a clear window of 0.14 eV.", "At 633 nm, depending on the polarisation, it reflects 72% across c and 75% along c, a contrast of 3 points.", "Between 0.5 and 5 eV, a small sphere of it in water absorbs with its most prominent peak at 1.94 eV, where its cross-section for each volume is 159 μm² per μm³ and ε is −3.6 + 1.3i. The sphere's plasmon needs ε₁ near −3.5 and a small ε₂."]}, "run_times": {"this_property": ["r²SCAN single point with independent-particle optics (8 atoms, 392 k-points, 71 empty bands): 9.9 min on 4 vCPUs (AMD EPYC)."]}}